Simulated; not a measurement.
{"formula": "Ga2CrVO6", "space_group": "R3", "property": "phonon spectrum", "method": {"name": "harmonic phonons by finite displacements in r²SCAN+U", "program": "The DFT code for the forces and phonopy 4.13 for the dynamical matrices, with our own scripts for the force constants, their interpolation and the sums", "known_error": "In our tests of r²SCAN on magnetic insulators, mostly with a U, the highest optical frequency at Γ, without any longitudinal shift, was typically 1% from the measured one and at worst 35% (17 crystals), and the entropy, which lacks the spins' part, up to 22% too low (4). Those tests had phonopy's usual interpolation, and not this one, which hasn't been tested against measurement. It's least sure for the softest sound waves, which it can make too stiff or too soft, and so for the displacements, above all in layers, chains or molecules."}, "notes": ["The force constants are from frozen waves at 4 distinct wavevectors, on a superlattice that is at least 10 Å across.", "The LO–TO splitting is from Born charges and ε∞ found by perturbation theory with PBEsol+U, on the crystal as relaxed in PBEsol+U, with a U of 2.8 eV on Cr and 2.4 eV on V, so the longitudinal modes and the highest frequency are less sure than the rest.", "The optical frequencies at Γ are without the shift of the longitudinal modes.", "The sums over the modes are given whether or not the crystal survives to each temperature, and leave out anharmonicity, thermal expansion and the spins' part.", "An instability between the calculated wavevectors could be missed, as could a weak one to a uniform strain.", "The Debye temperature is that of a Debye spectrum with the same mean frequency, and can lie far from the usual one, which rests on the sound waves.", "Wavevectors q are in the reciprocal axes of the conventional cell.", "The remaining notes are on the crystal's structure and ground state.", "In our tests on oxides, the gap in r²SCAN with a U missed measured ones by 0.5 eV on average, and was about as often too wide as too narrow.", "r²SCAN+U can choose the wrong magnetic order, or give one to a crystal that really has none."], "values": {"has_imaginary_modes": false, "highest_frequency_cm-1": 695, "optical_frequencies_at_gamma_cm-1": [173, 202, 202, 224, 263, 263, 291, 291, 331, 345, 345, 389, 396, 396, 440, 440, 457, 493, 493, 514, 552, 552, 563, 620, 635, 635, 680], "highest_longitudinal_frequency_at_gamma_cm-1": 685, "frequencies_at_zone_boundary_cm-1": {"q = (0, 0, 3/2)": [118, 118, 145, 145, 176, 191, 273, 280, 294, 294, 311, 311, 356, 356, 375, 375, 420, 423, 449, 449, 493, 493, 585, 585, 596, 602, 602, 607, 687, 695], "q = (0, 1/2, 1)": [128, 158, 159, 176, 177, 226, 234, 236, 237, 265, 298, 332, 347, 366, 373, 392, 414, 425, 452, 479, 504, 522, 537, 549, 572, 589, 628, 652, 667, 686], "q = (1/2, 0, 1/2)": [130, 134, 143, 149, 176, 194, 257, 265, 291, 297, 305, 314, 327, 335, 378, 383, 422, 432, 447, 473, 479, 504, 533, 548, 568, 575, 657, 660, 681, 687]}, "dispersion_cm-1": {"(ζ, 0, 0)": {"ζ = 0": [0, 0, 0, 173, 202, 207, 224, 263, 278, 291, 302, 331, 345, 348, 389, 395, 396, 440, 446, 457, 493, 514, 549, 552, 563, 620, 634, 635, 680, 685], "ζ = 3/4*": [101, 126, 161, 169, 182, 194, 238, 264, 278, 299, 306, 323, 338, 360, 375, 385, 413, 425, 451, 485, 488, 513, 537, 562, 573, 587, 632, 639, 682, 689], "ζ = 3/2": [128, 158, 159, 176, 177, 226, 234, 236, 237, 265, 298, 332, 347, 366, 373, 392, 414, 425, 452, 479, 504, 522, 537, 549, 572, 589, 628, 652, 667, 686]}, "(ζ, ζ, 0)": {"ζ = 0": [0, 0, 0, 173, 202, 207, 224, 263, 278, 291, 302, 331, 345, 348, 389, 395, 396, 440, 446, 457, 493, 514, 549, 552, 563, 620, 634, 635, 680, 685], "ζ = 1/3*": [134, 146, 152, 165, 178, 196, 232, 254, 272, 289, 300, 320, 342, 358, 367, 392, 414, 432, 460, 479, 490, 507, 531, 542, 570, 578, 650, 660, 672, 683], "ζ = 1/2": [128, 158, 159, 176, 177, 226, 234, 236, 237, 265, 298, 332, 347, 366, 373, 392, 414, 425, 452, 479, 504, 522, 537, 549, 572, 589, 628, 652, 667, 686]}, "(0, 0, ζ)": {"ζ = 0": [0, 0, 0, 173, 202, 202, 248, 263, 263, 291, 291, 345, 345, 374, 395, 395, 406, 440, 440, 457, 493, 493, 552, 552, 563, 619, 635, 635, 675, 682], "ζ = 3/4*": [64, 67, 136, 173, 183, 188, 239, 271, 282, 298, 301, 347, 348, 350, 391, 391, 404, 440, 449, 451, 488, 497, 558, 565, 577, 615, 623, 624, 681, 689], "ζ = 3/2": [118, 118, 145, 145, 176, 191, 273, 280, 294, 294, 311, 311, 356, 356, 375, 375, 420, 423, 449, 449, 493, 493, 585, 585, 596, 602, 602, 607, 687, 695]}}, "density_of_states": {"bin_width_cm-1": 40, "percent_of_modes": [0, 1, 2, 7, 9, 4, 8, 8, 8, 7, 7, 6, 8, 6, 7, 3, 7, 4]}, "mean_frequency_cm-1": 392, "mean_frequency_by_element_cm-1": {"Ga": 224, "Cr": 326, "V": 306, "O": 473}, "debye_temperature_of_the_mean_frequency_K": 751, "widest_gap_cm-1": 0, "zero_point_energy_meV_per_atom": 72.8, "vibrational_free_energy_meV_per_atom": {"50 K": 73, "100 K": 72, "200 K": 66, "298 K": 53, "600 K": -21, "1000 K": -175}, "vibrational_entropy_J_per_K_mol_atoms": {"50 K": 0.5, "100 K": 2.7, "200 K": 9.4, "298 K": 15.8, "600 K": 30.5, "1000 K": 42.6}, "isochoric_heat_capacity_J_per_K_mol_atoms": {"50 K": 1.4, "100 K": 5.7, "200 K": 13.8, "298 K": 18.3, "600 K": 22.9, "1000 K": 24.2}, "isochoric_specific_heat_at_298_K_J_per_g_K": 0.542, "mean_on_site_force_constant_N_per_m": {"Ga": 259, "Cr": 376, "V": 325, "O": 231}, "rms_displacement_along_one_axis_at_298_K_Å": {"Ga": 0.063, "Cr": 0.055, "V": 0.058, "O": 0.068}, "rms_displacement_along_one_axis_at_0_K_Å": {"Ga": 0.036, "Cr": 0.035, "V": 0.036, "O": 0.051}, "rms_displacement_by_axis_at_298_K_Å": {"Ga": {"c": 0.066, "perpendicular to c": 0.061}, "Cr": {"c": 0.056, "perpendicular to c": 0.054}, "V": {"c": 0.059, "perpendicular to c": 0.057}, "O": {"c": 0.071, "perpendicular to c": 0.066}}}, "structure": {"cell": {"a": 5.021, "c": 13.543}, "sites": [["Ga", "3a", 0, 0, 0], ["Ga", "3a", 0, 0, 0.4977], ["Cr", "3a", 0, 0, 0.7038], ["V", "3a", 0, 0, 0.2074], ["O", "9b", 0.0012, 0.3055, 0.1064], ["O", "9b", 0.0053, 0.7001, 0.6073]], "relaxed_in": "r²SCAN+U (U = 1 eV on Cr and 1 eV on V)", "starting_structure": "a calculated one from the Alexandria database"}, "ground_state": {"method": "r²SCAN+U", "program": "dft", "energy_above_hull_meV_per_atom": 33, "magnetic_order": "ferromagnetic"}, "notes_on_the_results": {"notes": ["For the interpolation, each force constant, apart from the dipoles' part, which is summed by Ewald's method, is shared among its pair's periodic images, with weights that fall as the seventh power of their distance, and the shares are then adjusted to meet Born and Huang's conditions of rotational invariance and zero stress. That leaves the modes at the superlattice's own wavevectors as they were calculated.", "The zone's boundary is listed only where a wave doubles the cell. The softest mode there has 54% of its kinetic energy on Ga, 24% on O and 20% on Cr, and moves the atoms mostly perpendicular to c. Ga moves furthest.", "The spectrum has no gap wider than 6 cm⁻¹.", "The forces are those of its calculated ferromagnetic order at 0 K.", "The dispersion's lines are in the reciprocal axes of the conventional cell, and run from Γ up to the wave that doubles the primitive cell. A point with * is interpolated, which is least sure for the lowest branches, and can make a real mode imaginary, or an imaginary one real. At ζ = 0 the longitudinal modes have their shift for that direction."]}, "run_times": {"this_property": ["r²SCAN+U single point (10 atoms, 6×6×6 k-mesh, spin-polarised): 25 s on 4 vCPUs (AMD EPYC).", "r²SCAN+U single point, 92 runs (spin-polarised): from 18 s (10 atoms, 6×6×6 k-mesh) to 60 s (20 atoms, 108 k-points) on 16 vCPUs (AMD EPYC), summing to 57 min.", "PBEsol+U single point, 5 runs (10 atoms, spin-polarised): from 8 s (4×4×4 k-mesh, light settings) to 27 s (432 k-points) on 4 vCPUs (AMD EPYC), summing to 66 s.", "PBEsol+U search for the lowest filling of the orbitals, 2 runs (10 atoms, 3×3×3 k-mesh, spin-polarised, light settings): 5 to 28 s each on 4 vCPUs (AMD EPYC).", "PBEsol+U relaxation (10 atoms, 98 k-points, spin-polarised, 5 steps): 20 s on 4 vCPUs (AMD EPYC).", "PBEsol+U single point with band energies (10 atoms, 432 k-points, bands at 92 k-points, spin-polarised): 13 s on 16 vCPUs (AMD EPYC).", "PBEsol+U single point with band energies (10 atoms, 432 k-points, bands at 15 k-points, spin-polarised): 26 s on 4 vCPUs (AMD EPYC).", "PBEsol+U DFPT permittivity and Born charges with their ground state (10 atoms, 162 k-points, further k-points of its own for the field's response, spin-polarised): 39 s on 16 vCPUs (AMD EPYC).", "phonopy, phonon spectrum and thermal properties from given force constants (10 atoms): 5 s on 4 vCPUs (AMD EPYC).", "phonopy, phonon spectrum and thermal properties from given force constants (10 atoms): 28 s on 1 vCPU (Intel Xeon).", "phonopy, phonon density of states from given force constants (10 atoms): 13 s on 1 vCPU (Intel Xeon).", "phonopy, phonon dispersion from given force constants (10 atoms): 1 s on 1 vCPU (Intel Xeon).", "Together these used 16 vCPU-hours."]}}